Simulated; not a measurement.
{"formula": "Am2SnS5", "space_group": "Pbam", "property": "magnetic ground state among collinear orders", "method": {"name": "r²SCAN", "program": "dft", "known_error": "On compounds of Ce, Yb and the actinides in our tests, it told rightly whether a magnet has a net moment or is an antiferromagnet in 29 of 41, and gave moments to 30 of 43 that have no magnetic order."}, "notes": ["The moments are spins alone, and a site's is that within a sphere whose radius is about 0.4 of its atom's shortest bond.", "A label such as S1 counts that element's sites, in the structure's order.", "The values with spin–orbit coupling rest on a further run, with no atom moved and the spins started along c. All the others leave it out.", "The polarisation is averaged over about 0.1 eV.", "Nearly all the compounds of Am from which the hull is built are copies of like elements' compounds, so a missing competing phase is likelier than usual.", "A partly filled 5f shell has several states in r²SCAN, and a calculation can end in one that is up to 0.1 eV per atom above the lowest, with another gap and another ranking of the magnetic orders. In our tests against measurement, r²SCAN bound trivalent americium too weakly, by about 0.8 eV for each Am atom, and tetravalent by 0.4. So it can make americium divalent where it really isn't.", "The moments on americium are the spins alone, without the orbital moment. In trivalent americium, the usual kind, the orbital moment cancels the spin, so americium may really have no moment.", "The fillings of the 5f orbitals in these states weren't compared, so some of the difference between them may not be a coupling of the spins.", "r²SCAN can give a metal moments that are too large, or that the real one lacks, and can choose the wrong order."], "caution": "Some of these results are doubtful; see the notes after them.", "structure": {"cell": {"a": 7.762, "b": 11.187, "c": 3.94}, "sites": [["Am", "4g", 0.07, 0.3318, 0], ["Sn", "2b", 0, 0, 0.5], ["S", "2d", 0, 0.5, 0.5], ["S", "4g", 0.191, 0.0733, 0], ["S", "4h", 0.1451, 0.798, 0.5]], "relaxed_in": "r²SCAN", "starting_structure": "a guess, made by putting other elements into another crystal's structure, with its cell estimated from like compounds, by learned potentials and a fit to DFT's volumes"}, "values": {"magnetic_order": "ferromagnetic", "kind_of_order_is_decided_in_this_method": true, "net_moment_μB_per_formula_unit": 12.0, "magnetisation_T": 0.82, "site_moments_μB": {"Am": 5.99, "S1": -0.36, "S2": -0.1, "S3": -0.1}, "spin_polarisation_at_fermi_level_percent": 100, "whole_band_gap_of_the_insulating_spin_eV": 0.78, "with_spin_orbit": {"sizes_of_spin_moments_μB": {"Am": 5.75, "S": {"from": 0.08, "to": 0.29}}, "net_spin_moment_μB_per_formula_unit": 11.69}, "without_it_on_the_same_k_points": {"sizes_of_spin_moments_μB": {"Am": 5.99, "S": {"from": 0.1, "to": 0.36}}, "net_spin_moment_μB_per_formula_unit": 12.0}, "list_of_orders": [{"order": "parallel spins", "energy_meV_per_magnetic_atom": 0}, {"order": "spins opposed in none of the Am–Am pairs at 3.92 Å, none at 3.94 Å, half at 4.29 Å, none at 5.56 Å, half at 5.83 Å and half at 6.25 Å", "energy_meV_per_magnetic_atom": 27}, {"order": "spins opposed in none of the Am–Am pairs at 3.92 Å, none at 3.94 Å, all at 4.29 Å, none at 5.56 Å, all at 5.83 Å and all at 6.25 Å", "energy_meV_per_magnetic_atom": 44}, {"order": "spins opposed in none of the Am–Am pairs at 3.92 Å, half at 3.94 Å, none at 4.29 Å, half at 5.56 Å, half at 5.83 Å and none at 6.25 Å", "energy_meV_per_magnetic_atom": 60}]}, "ground_state": {"method": "r²SCAN", "program": "dft", "energy_above_hull_meV_per_atom": 10}, "notes_on_the_results": {"notes": ["By their coarse meshes of k-points, the list's energies can be several meV off.", "The pairs that S bridges at over 140° are Am–S–Am at 5.56 to 6.25 Å (157 to 180°).", "This is the lowest state found from 13 collinear starts. The list's distances and energies, per Am, are from rougher runs with fewer k-points, on the structure relaxed from parallel spins. With the two compared states relaxed and with the full k-points, the best other state lies 27 meV per Am higher. The list leaves out further states, from +97 up.", "It is a half-metal, with its gap in the minority spin. r²SCAN puts the filled 5f levels of americium too high and the empty ones too low, which can close a gap, and then makes its magnetic order and spin polarisation unreliable.", "Spin–orbit coupling takes the ground state's density of states at the Fermi level from 0.68 to 0.88 per eV per atom. So large a change may come from a sharp peak, and is then unreliable."]}}